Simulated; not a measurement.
{"formula": "Zr6Pd16Al7", "space_group": "Fm-3m", "property": "electric field gradients and quadrupole couplings", "method": {"name": "r²SCAN", "program": "our DFT code", "known_error": "In our tests on 74 crystals, 83 quadrupole couplings of various elements lay typically 10% from the measured ones, and within 25% four times in five, though small ones can be far off."}, "notes": ["The gradients are for atoms at rest. Vzz is the tensor's principal value of largest size. A coupling is the size of eQVzz/h, for the isotope's tabulated quadrupole moment Q (Stone, IAEA, INDC(NDS)-0833, 2021). A site's number counts its element's sites in the structure's order."], "caution": "Some of these results are doubtful; see the notes after them.", "values": {"sites": {"Zr": {"Vzz_1e21_V_per_m2": 5.51, "asymmetry": 0.0, "isotope": "91Zr", "quadrupole_coupling_size_MHz": 23.5, "highest_NQR_line_MHz": 7.04}, "Pd1": {"Vzz_1e21_V_per_m2": 0.44, "asymmetry": 0.0, "isotope": "105Pd", "quadrupole_coupling_size_MHz": 7.07, "highest_NQR_line_MHz": 2.12}, "Pd2": {"Vzz_1e21_V_per_m2": 1.16, "asymmetry": 0.0, "isotope": "105Pd", "quadrupole_coupling_size_MHz": 18.5, "highest_NQR_line_MHz": 5.55}, "Al1": {"Vzz_1e21_V_per_m2": 0.0}, "Al2": {"Vzz_1e21_V_per_m2": -0.96, "asymmetry": 0.61, "Vzz_axis": "along ⟨100⟩", "isotope": "27Al", "quadrupole_coupling_size_MHz": 3.41, "highest_NQR_line_MHz": 0.962}}}, "structure": {"cell": {"a": 12.32}, "sites": [["Zr", "24e", 0.2966, 0, 0], ["Pd", "32f", 0.1176, 0.1176, 0.1176], ["Pd", "32f", 0.3377, 0.3377, 0.3377], ["Al", "4a", 0, 0, 0], ["Al", "24d", 0, 0.25, 0.25]], "relaxed_in": "r²SCAN", "starting_structure": "a guess, made by putting other elements into another crystal's structure, and relaxing or resizing it with learned potentials"}, "ground_state": {"method": "r²SCAN", "program": "our DFT code", "energy_above_hull_meV_per_atom": 0, "magnetic_order": "none"}, "notes_on_the_results": {"notes": ["By Löwdin's projections, Al2's p orbital along the axis of Vzz holds 0.81 electrons, and the two across it 0.83 each on average. These counts move charge from anions to cations, so they compare only between sites with like neighbours, and to about 0.03 electron. In our tests an imbalance of under 0.2 electron followed the gradient poorly.", "The gradient at Pd1 and Pd2 is what is left of large parts that cancel. In our repeats of gradients over 0.3 × 10²¹ V/m² that passed our other checks, our DFT code's and VASP's sizes differed by over a quarter at 3 of 36 sites of Pd and 12 of 55 of Pt.", "At Zr, Pd1 and Pd2, a coarser mesh of k-points may change the gradient by up to a quarter, or by 0.04 × 10²¹ V/m² where it is small."]}, "run_times": {"this_property": ["Our DFT code, r²SCAN single point with electric field gradients (29 atoms, 6×6×6 k-mesh): 15 s on 16 vCPUs (Intel Xeon).", "Our DFT code, r²SCAN single point with electric field gradients (29 atoms, 5×5×5 k-mesh): 20 s on 4 vCPUs (Intel Xeon).", "Our DFT code, r²SCAN single point (29 atoms, 6×6×6 k-mesh): 16 s on 16 vCPUs (Intel Xeon).", "Together these used 9.6 vCPU-minutes."]}}